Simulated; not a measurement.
{"formula": "Sr(OH)Cl", "space_group": "P6_3mc", "property": "second-order optical susceptibility", "method": {"name": "r²SCAN perturbation theory to third order, for the electrons at low frequency with the ions held", "program": "The DFT code, with our own scripts for the figures over directions", "known_error": "In our tests on 17 crystals with gaps over 1.5 eV in r²SCAN, a main entry was typically 15% from the one measured with infrared light and at worst 3 times it, in NaNO₂, and small entries were far rougher."}, "notes": ["The response has local fields but no excitons, and keeps r²SCAN's own gap, which is about 5.7 eV on its k-mesh, though a mesh can miss the band edges.", "d is half of χ⁽²⁾, in Voigt's notation with x along a and z along c. Symmetry, and Kleinman's at low frequency, gives the entries that aren't listed, and all change sign in the inverted crystal.", "A powder's d is Kurtz and Perry's root mean square over orientations, which ignores phase matching. The largest d is a size, without its sign.", "Miller's ratio is the powder's d over the cube of the mean linear susceptibility.", "The groups that contain hydrogen are held in one orientation here. In a real crystal such groups often turn or are disordered, which can average their share of the effect away.", "The remaining notes are on the crystal's structure and ground state.", "The gap in r²SCAN is typically 20 to 30% too narrow, by our tests."], "structure": {"cell": {"a": 4.152, "c": 9.944}, "sites": [["Sr", "2b", "1/3", "2/3", 0], ["O", "2a", 0, 0, 0.066], ["H", "2a", 0, 0, 0.1631], ["Cl", "2b", "1/3", "2/3", 0.3124]], "relaxed_in": "r²SCAN", "starting_structure": "a calculated one from the Materials Project"}, "values": {"powder_d_pm_per_V": 0.61, "largest_d_with_pump_and_harmonic_polarised_alike_pm_per_V": 1.22, "light_polarised_for_that_d": "along c", "d_pm_per_V": {"d33": 1.23, "d31": 0.2}, "refractive_indices_for_light_polarised": {"across c": 1.63, "along c": 1.611}, "miller_ratio_pm_per_V": 0.14}, "ground_state": {"method": "r²SCAN", "program": "dft", "energy_above_hull_meV_per_atom": 0, "magnetic_order": "none"}, "run_times": {"this_property": ["r²SCAN DFPT Raman tensors and χ⁽²⁾ with their ground state (8 atoms, 32 k-points, 108-point k-mesh for the density and further k-points of its own for the field's response): 22 s on 16 vCPUs (AMD EPYC)."]}}